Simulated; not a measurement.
{"fragment": "Al(C2H5)2", "formula": "AlC4H10", "face": "γ-TiAl(110)", "about": "Part of a network of reactions for the thermal atomic layer deposition of TiAl on itself. The slab was cut from the crystal at rev-vdW-DF2's lattice (a = 2.808, c = 4.064 Å), and is 8.4 Å thick, with its lowest 57% of atoms held and Al outermost. Its indices are those of the usual four-atom cell, whose a is √2 times that one. In rev-vdW-DF2 it had the lowest surface energy, by only 1 to 3%, of 8 endings of 5 low-index faces that aren't polar, each in its smallest cell, at chemical potentials midway between those of the film's equilibria with its two neighbouring solids. In rev-vdW-DF2's tests of this slab with Cl, CO and an adatom, a finer k-mesh than the energies' moved an energy of adsorption by up to 0.02 eV (1.3%), a wider cell (where the site was the same) by 0.02 eV (1.4%), and more held layers by 0.09 eV (6.0%), where the percentages are of those energies' mean size. The film is taken to be this form of the crystal, though it may grow in another, or be amorphous. The clean slab has no moment in rev-vdW-DF2, but r²SCAN+rVV10 has a magnetic state that is 5 meV an atom lower, which isn't used.", "method": "Plane-wave PAW DFT. rev-vdW-DF2 made the structures and vibrations, from starts that learned potentials proposed, and r²SCAN+rVV10, optB88-vdW and RPBE are single points on those structures. optB88-vdW is close kin to rev-vdW-DF2, so their agreement shows little, and RPBE has no dispersion, so it binds large fragments too weakly. A star marks what is adsorbed. Each fragment is alone in its cell on a clean face, where a film that grows is crowded and rough. Energies are electronic, with no zero-point energy unless they say so. The slab is Al48Ti36, with its lowest 48 atoms held, in a cell of 1.37 nm² by 25 Å, with a dipole correction. Its k-mesh is 2×2 shifted for structures and 3×3 for energies, which are extrapolated from a Gaussian smearing of 0.2 eV. Each energy had a search for lower electronic states. rev-vdW-DF2's also tested for a magnet, and the other methods have spin only where it found one. Free molecules and solids were relaxed in rev-vdW-DF2 too, in cells and meshes of their own, and each method has one cutoff for them and the slab. Atoms count as bonded within 1.22 times the sum of their covalent radii plus 0.1 Å, and hollows of different stacking aren't told apart. Wavenumbers are with the slab held still, so by the reduced mass the stretch of a bond to one of its atoms is too low, by up to about half where that atom is much the lighter.", "search": "The learned potential PET-MAD relaxed 112 starts, which were made by docking it at random sites. It then tried 96 changes to the lowest. Another learned potential relaxed 144 more starts. DFT relaxed 5 of the proposed structures.", "known_errors": ["Against 9 binding energies of H, O and small molecules on Ru, Rh and Ir, derived from measurements, the mean absolute error was 0.33 eV (29% of the mean size) in rev-vdW-DF2, 0.49 (43%) in r²SCAN+rVV10, 0.33 (29%) in optB88-vdW and 0.29 (25%) in RPBE. In rev-vdW-DF2, all of them were too strong. RPBE's error is mostly that of NH₃ and two alkanes, which it binds too weakly or not at all. In rev-vdW-DF2, 7 differences between them of over 0.2 eV (0.61 on average) were 25% off, and 100% had the right sign. So rev-vdW-DF2 missed our pass mark (0.2 eV and 25%, with differences under 50% off and 85% right in sign). Trends between faces are barely tested. No measured case had a halogen, a precursor or a large ligand, or was on Mo or a compound.", "In all 26 whole reactions that were checked against tabulated enthalpies (of metal halides, carbonyls and RuO₄), all four methods put the way from the gaseous precursor to the film too far uphill, by a mean 1.6 to 1.9 eV a molecule (47% to 57% of the mean size). Their spread doesn't show this error, and how it's shared among the steps is unknown.", "A random 75 early fragments were searched again, about three times as hard and from another seed. In rev-vdW-DF2 that found a state over 0.1 eV lower (3% of a mean formation energy) in 6 of them, by at most 0.8 eV. The larger ones among them had had about 50 to 65 starts on PET-MAD, where later ones have 112."], "first_starts_that_became_something_else_on_PET-MAD": {"Al(C2H5)* + C2H5*": 6}, "outcome": "No minimum was found in which it stays whole. In rev-vdW-DF2 the lowest of its starts relaxed to Al(C2H5)* + C2H5*.", "run_times": ["a search for a fragment's poses with the learned potential PET-MAD (99 atoms): 824 s on 16 vCPUs (AMD EPYC).", "relaxations with a learned potential, and not DFT (99 atoms): 27 s on one shared H100.", "rev-vdW-DF2 relaxation of a slab, 6 runs (84 to 99 atoms): 24 to 553 s each on 16 vCPUs (AMD EPYC, Intel Xeon).", "rev-vdW-DF2 single point on a slab, with a search for lower electronic states, 2 runs (84 atoms): 22 to 260 s each on 16 vCPUs (AMD EPYC).", "r²SCAN+rVV10 single point on a slab, with a search for lower electronic states (84 atoms): 85 s on 16 vCPUs (AMD EPYC).", "optB88-vdW single point on a slab, with a search for lower electronic states (84 atoms): 35 s on 16 vCPUs (AMD EPYC).", "RPBE single point on a slab, with a search for lower electronic states (84 atoms): 26 s on 16 vCPUs (AMD EPYC)."]}